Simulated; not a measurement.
{"formula": "Sr2Pd3Au", "space_group": "R-3m", "property": "plasma frequency and Fermi velocity", "method": {"name": "r²SCAN", "program": "The DFT code and BoltzTraP2 26.3.1", "known_error": "In our tests on 28 metals, its plasma frequencies missed the measured ones by 13% in the median and were mostly too high, most of all in the magnets Fe and FeSn, at 1.7 and 2.6 times the measured."}, "notes": ["BoltzTraP2 interpolated the bands from 189 irreducible k-points. The sums over the Fermi surface are at 300 K, without spin–orbit coupling. The plasma frequency is Drude's, unscreened. All electrons are taken to have one mean free path λ, which isn't calculated. Correlations that make electrons heavier are left out."], "structure": {"cell": {"a": 5.645, "c": 13.58}, "sites": [["Sr", "6c", 0, 0, 0.3751], ["Pd", "9d", 0.5, 0, 0.5], ["Au", "3a", 0, 0, 0]], "relaxed_in": "r²SCAN", "starting_structure": "a calculated one from the Alexandria database"}, "values": {"plasma_frequency_eV": 3.88, "rms_fermi_velocity_1e5_m_per_s": 5.52, "resistivity_times_mean_free_path_1e-16_ohm_m2": 19.3, "lowest_plasma_frequency_eV": 3.53, "highest_plasma_frequency_eV": 4.51, "resistivity_times_mean_free_path_along_best_axis_1e-16_ohm_m2": 15.1, "resistivity_times_mean_free_path_along_worst_axis_1e-16_ohm_m2": 22.5}, "ground_state": {"method": "r²SCAN", "program": "dft", "energy_above_hull_meV_per_atom": 0, "magnetic_order": "none"}, "notes_on_the_results": {"notes": ["The plasma frequency is 3.53 eV in the ab plane and 4.51 along c, with a root mean square of 3.88. On their own k-mesh, these sums have 0.40 states per eV and atom at the Fermi level.", "The resistivity times λ is 22.5 × 10⁻¹⁶ Ω m² in the ab plane and 15.1 along c, with a harmonic mean of 19.3."]}, "run_times": {"this_property": ["r²SCAN single point with band energies, 2 runs (6 atoms, 7×7×7 k-mesh): 14 s (bands at 77 k-points) and 20 s (bands at 189 k-points) on 4 vCPUs (AMD EPYC).", "r²SCAN single point with band energies (6 atoms, 7×7×7 k-mesh, bands at 320 k-points): 11 s on 16 vCPUs (AMD EPYC).", "BoltzTraP2, band interpolation and Boltzmann transport, 2 runs (6 atoms, 4 bands): 4 s (77 irreducible k-points) and 5 s (189 irreducible k-points) on 4 vCPUs (AMD EPYC).", "Together these used 5.8 vCPU-minutes."]}}